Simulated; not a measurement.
{"formula": "BaYMg4", "space_group": "F-43m", "property": "plasma frequency and Fermi velocity", "method": {"name": "r²SCAN", "program": "The DFT code and BoltzTraP2 26.3.1", "known_error": "In our tests on 28 metals, its plasma frequencies missed the measured ones by 13% in the median and were mostly too high, most of all in the magnets Fe and FeSn, at 1.7 and 2.6 times the measured."}, "notes": ["BoltzTraP2 interpolated the bands from 120 irreducible k-points. The sums over the Fermi surface are at 300 K, without spin–orbit coupling. The plasma frequency is Drude's, unscreened. All electrons are taken to have one mean free path λ, which isn't calculated. Correlations that make electrons heavier are left out."], "values": {"plasma_frequency_eV": 3.25, "rms_fermi_velocity_1e5_m_per_s": 4.23, "resistivity_times_mean_free_path_1e-16_ohm_m2": 20.6}, "structure": {"cell": {"a": 8.908}, "sites": [["Ba", "4a", 0, 0, 0], ["Y", "4c", 0.25, 0.25, 0.25], ["Mg", "16e", 0.6237, 0.6237, 0.6237]], "relaxed_in": "r²SCAN", "starting_structure": "a calculated one from the Alexandria database"}, "ground_state": {"method": "r²SCAN", "program": "dft", "energy_above_hull_meV_per_atom": 53, "magnetic_order": "none"}, "notes_on_the_results": {"notes": ["On their own k-mesh, these sums have 0.67 states per eV and atom at the Fermi level."]}, "run_times": {"this_property": ["r²SCAN single point with band energies, 3 runs (6 atoms, 7×7×7 k-mesh): from 9 s (bands at 22 k-points) to 13 s (bands at 120 k-points) on 4 vCPUs (AMD EPYC), summing to 33 s.", "r²SCAN single point with band energies, 2 runs (6 atoms, 7×7×7 k-mesh, bands at 320 k-points): 12 s each on 16 vCPUs (AMD EPYC).", "BoltzTraP2, band interpolation and Boltzmann transport, 3 runs (6 atoms, 6 bands): from 4 s (22 irreducible k-points) to 5 s (120 irreducible k-points) on 4 vCPUs (AMD EPYC), summing to 13 s.", "Together these used 9.5 vCPU-minutes."]}}